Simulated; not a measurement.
{"material": "amorphous SiO₂/largely crystalline HfO₂ with an oxide layer of 75% Dy and 25% Ba", "family": "dipole layers between amorphous silica and largely crystalline hafnia", "design": {"dopant": "Dy", "codopant": "Ba", "share": 25}, "added_cations_1e14_per_cm2": {"Ba": 1.81, "Dy": 5.44}, "method": "Learned potentials made this structure. NEP89 quenched the two films, and PET-MAD relaxed them, and then, with every mass set to 25 u, melted the middle of the stack at 5000 K, held it at 3200 K for 4.5 ps, cooled it to 1400 K in 9 ps and then to 100 K, and relaxed it. r²SCAN in our DFT code at 500 eV (PAW, Γ point, dipole correction) then relaxed it for up to 12 steps, towards 0.12 eV/Å. Atoms tagged 0 stayed where the potentials put them, and those tagged 2 moved as one body. The undoped stacks' and crystalline oxides' values were calculated beforehand in our DFT code, with the same PAW files. A threshold shift is the vacuum step of a blank, which is the same stack with a layer of HfO₂, less this stack's. The learned potential is poor for open 4f shells, so it melted Y in place of Dy, and only the DFT relaxation tells the two apart. There Dy is trivalent, with its 4f electrons held in the core, so their levels are left out of the gap.", "check_against_measurements": "This method missed its check: for six elements, differences between mean shifts were 0.32 V off, where 0.25 was allowed and predicting no change gives 0.44. That supports a large change's direction, and not its size. The other quantities are unchecked. No measured shift was compared for Ba. Measured with Dy alone, in other stacks: about −0.25 V from a 1 nm cap, of which an unknown share reached the interface (Van Elshocht et al., Journal of Vacuum Science and Technology B 27, 209, 2009).", "limits": "There is no silicon channel, gate metal or fixed charge, and the layer was put at the interface by hand. The potentials have no explicit long-range electrostatics. PET-MAD's energies favour large dipoles more than r²SCAN's do, so it probably exaggerates differences between layers. The slab's free faces can set its gap. The melt's height is fixed by an assumed volume for each oxide, which the added thickness mostly repeats.", "note": "This is one small glass. Its step scatters from glass to glass by 0.6 to 1.2 V, depending on the layer, so only the mean of many is a prediction. A state's shares are as our DFT code divides it among the atoms, and another division would give other shares.", "caution": "Some of these results are doubtful; see the notes after them.", "zero_of_the_shifts": "The blank only adds HfO₂ to HfO₂, which should shift nothing, yet its vacuum step lies 0.26 ± 0.05 V from that of the stack with no layer, for an unknown cause. So the zero of these shifts is unsure by about that much, and those from the blank were mostly more negative than the measured ones.", "threshold_shift_of_all_cells_V": {"mean": -0.667, "standard_error": 0.075, "cells": 128, "mean_from_the_stack_with_no_layer": -0.402}, "r2SCAN": {"vacuum_step_hafnia_less_silica_eV": -0.783, "slab_gap_eV": 4.075, "highest_filled_state_shares": {"O": 0.96, "Si": 0.0, "Hf": 0.04, "Ba": 0.0, "Dy": 0.0}, "lowest_empty_state_shares": {"O": 0.54, "Si": 0.02, "Hf": 0.35, "Ba": 0.01, "Dy": 0.07}, "threshold_shift_V": -0.856, "largest_force_left_eV_per_angstrom": 0.101, "dopants": {"Ba": {"effective_coordination_number": 6.74, "oxygen_bond_angstrom": 2.852, "share_of_its_oxygens_on_Si": 0.5, "share_of_its_oxygens_on_Hf": 0.57}, "Dy": {"effective_coordination_number": 4.6, "oxygen_bond_angstrom": 2.237, "share_of_its_oxygens_on_Si": 0.36, "share_of_its_oxygens_on_Hf": 0.72}}, "Si_O_Si_bridges": 41, "oxygens_on_one_Si": 14, "O_O_bonds": 0}, "HSE06_on_that_structure": {"vacuum_step_hafnia_less_silica_eV": -0.879, "slab_gap_eV": 5.142}, "structure_from_the_learned_potentials": {"cell_angstrom": [10.5, 10.5, 29.0], "elements": "O O Si O Si O Si O O O O Si O Si O O Si O O O O O O Si O O O O Si O O O Si Si Si O O Si O O Si O Si O O Si Si O O Si O Si Si O Si Si O O O O O O O O O O O Si O O Si Si O O Hf Hf O O O Hf Hf O O O O Hf Hf O Hf O Hf Hf O O O O O O O Hf Hf O O O O O O O O O Hf Hf O O O Hf Hf O O Hf O Hf O O O O Hf O Hf Hf O Hf Hf O O O O O Hf O Hf O O O Ba O Dy O O O O O O O Ba Dy Dy O O Dy Dy O Dy", "tags": "0000110011101101010100000011000010000101101100111010111101000110010010101112212211121221222121112122111121111221121212222122211122211222121212211111111111111111111", "positions_angstrom": [[2.664, 7.051, 7.286], [5.564, 3.476, 7.757], [6.219, 0.589, 6.787], [2.446, 10.055, 8.697], [2.643, 6.382, 16.223], [5.817, 0.951, 10.227], [6.163, 3.412, 6.257], [1.375, 8.033, 5.253], [10.31, 6.987, 12.192], [6.582, 6.637, 9.872], [1.437, 6.612, 15.141], [8.824, 4.387, 7.075], [5.281, 8.296, 11.596], [4.058, 4.207, 11.608], [7.292, 1.156, 7.899], [0.958, 5.676, 10.176], [5.41, 6.345, 5.764], [4.01, 7.199, 9.582], [6.736, 7.254, 5.454], [10.072, 9.624, 12.124], [0.376, 8.959, 7.505], [8.032, 5.595, 7.755], [9.531, 3.603, 8.315], [0.558, 3.048, 8.337], [3.46, 4.846, 8.336], [6.916, 9.828, 6.053], [4.762, 3.464, 12.838], [7.901, 3.404, 12.751], [0.179, 8.973, 5.906], [4.008, 6.889, 5.069], [3.392, 2.081, 8.358], [5.607, 4.732, 5.44], [1.056, 4.236, 10.874], [7.649, 8.38, 6.245], [3.836, 6.4, 8.213], [9.908, 4.815, 5.934], [5.872, 1.86, 5.79], [9.659, 0.169, 10.997], [5.21, 6.528, 7.362], [0.989, 8.202, 10.02], [8.818, 2.925, 11.515], [7.77, 8.082, 7.855], [5.195, 6.989, 10.689], [9.147, 6.949, 9.786], [9.162, 8.438, 5.607], [3.307, 0.58, 7.735], [7.841, 6.798, 8.838], [8.164, 0.019, 10.334], [10.08, 4.036, 11.591], [0.934, 4.253, 5.829], [2.381, 4.183, 11.83], [4.21, 3.451, 8.621], [7.25, 1.208, 9.577], [5.458, 0.263, 15.507], [0.974, 9.435, 8.941], [6.984, 10.174, 15.268], [0.987, 2.714, 5.207], [4.455, 3.493, 10.222], [1.383, 4.032, 7.358], [1.86, 5.415, 5.196], [4.829, 0.07, 7.483], [1.166, 3.025, 9.814], [7.936, 2.614, 10.181], [2.594, 0.757, 6.28], [7.766, 3.491, 6.275], [4.637, 5.735, 11.584], [0.278, 0.039, 5.4], [2.464, 6.873, 5.666], [7.368, 7.229, 19.52], [0.528, 1.597, 7.589], [0.052, 6.977, 10.59], [1.073, 1.298, 6.059], [7.228, 9.857, 13.664], [9.172, 6.853, 15.143], [10.027, 1.573, 19.729], [2.432, 8.684, 23.51], [0.962, 8.687, 22.116], [1.958, 7.124, 17.538], [8.932, 8.695, 21.909], [2.434, 1.682, 23.509], [9.163, 8.524, 19.44], [10.226, 10.192, 20.28], [4.288, 5.023, 18.813], [1.286, 10.435, 23.931], [8.047, 4.504, 19.215], [2.433, 5.18, 23.507], [10.35, 3.433, 22.394], [2.848, 4.77, 16.414], [7.687, 5.186, 23.494], [3.731, 6.933, 23.88], [5.096, 6.935, 22.404], [6.478, 1.604, 19.775], [3.73, 10.433, 23.885], [9.88, 3.915, 17.395], [9.378, 6.707, 17.83], [10.061, 9.21, 17.694], [8.933, 1.685, 21.912], [8.204, 0.537, 15.873], [0.965, 5.183, 22.111], [5.094, 10.434, 22.407], [6.202, 5.346, 19.625], [0.63, 1.526, 18.106], [5.26, 0.108, 20.282], [6.396, 5.006, 17.49], [3.678, 8.688, 21.924], [8.313, 1.837, 18.836], [10.437, 6.953, 20.213], [5.787, 3.412, 20.344], [6.041, 2.371, 17.955], [6.208, 8.686, 22.111], [5.097, 3.434, 22.404], [9.957, 5.199, 19.231], [10.332, 3.427, 20.321], [6.21, 1.683, 22.117], [6.676, 8.676, 15.972], [10.352, 6.935, 22.393], [5.926, 8.728, 19.762], [8.983, 6.938, 23.862], [6.54, 10.432, 23.929], [7.685, 8.686, 23.496], [8.936, 5.186, 21.909], [6.389, 4.006, 14.004], [1.286, 3.435, 23.931], [8.982, 10.437, 23.872], [3.682, 1.681, 21.923], [1.424, 4.74, 18.805], [0.076, 7.633, 16.467], [4.72, 8.81, 18.219], [7.688, 1.683, 23.5], [10.348, 10.437, 22.397], [3.73, 3.43, 23.88], [7.864, 3.43, 17.455], [1.419, 3.217, 17.292], [6.21, 5.186, 22.11], [6.541, 3.438, 23.925], [1.289, 6.932, 23.925], [4.966, 6.922, 20.321], [8.981, 3.436, 23.865], [4.47, 9.059, 16.338], [3.682, 5.18, 21.924], [4.59, 3.718, 17.24], [0.964, 1.686, 22.115], [6.542, 6.936, 23.924], [7.578, 9.832, 19.429], [2.089, 8.774, 13.158], [1.087, 2.317, 15.492], [3.562, 1.448, 14.925], [7.86, 3.949, 15.525], [0.156, 0.094, 9.731], [3.228, 2.317, 17.317], [6.469, 5.899, 14.202], [10.499, 9.128, 14.972], [2.847, 10.018, 15.772], [9.689, 1.59, 11.797], [10.213, 4.522, 14.28], [9.022, 8.355, 13.461], [5.586, 10.339, 12.043], [5.113, 3.207, 15.391], [4.011, 7.164, 15.786], [2.76, 6.148, 19.744], [7.252, 6.517, 16.076], [3.772, 0.298, 13.1], [10.361, 0.421, 16.23]]}, "structure_after_r2SCAN": {"cell_angstrom": [10.5, 10.5, 29.0], "elements": "O O Si O Si O Si O O O O Si O Si O O Si O O O O O O Si O O O O Si O O O Si Si Si O O Si O O Si O Si O O Si Si O O Si O Si Si O Si Si O O O O O O O O O O O Si O O Si Si O O Hf Hf O O O Hf Hf O O O O Hf Hf O Hf O Hf Hf O O O O O O O Hf Hf O O O O O O O O O Hf Hf O O O Hf Hf O O Hf O Hf O O O O Hf O Hf Hf O Hf Hf O O O O O Hf O Hf O O O Ba O Dy O O O O O O O Ba Dy Dy O O Dy Dy O Dy", "tags": "0000110011101101010100000011000010000101101100111010111101000110010010101112212211121221222121112122111121111221121212222122211122211222121212211111111111111111111", "positions_angstrom": [[2.664, 7.051, 7.286], [5.564, 3.476, 7.757], [6.219, 0.589, 6.787], [2.446, 10.055, 8.697], [2.808, 6.099, 16.033], [5.814, 0.949, 10.198], [6.163, 3.412, 6.257], [1.375, 8.033, 5.253], [10.455, 6.886, 12.099], [6.618, 6.613, 9.879], [1.579, 6.308, 14.974], [8.824, 4.387, 7.075], [5.31, 8.26, 11.596], [4.067, 4.197, 11.598], [7.292, 1.156, 7.899], [0.966, 5.615, 10.03], [5.41, 6.345, 5.764], [4.034, 7.195, 9.58], [6.736, 7.254, 5.454], [10.09, 9.514, 12.047], [0.376, 8.959, 7.505], [8.032, 5.595, 7.755], [9.531, 3.603, 8.315], [0.558, 3.048, 8.337], [3.46, 4.846, 8.336], [6.916, 9.828, 6.053], [4.761, 3.439, 12.812], [7.914, 3.316, 12.647], [0.179, 8.973, 5.906], [4.008, 6.889, 5.069], [3.392, 2.081, 8.358], [5.607, 4.732, 5.44], [1.08, 4.222, 10.82], [7.649, 8.38, 6.245], [3.836, 6.4, 8.213], [9.908, 4.815, 5.934], [5.872, 1.86, 5.79], [9.646, 0.092, 10.981], [5.21, 6.528, 7.362], [1.055, 8.163, 9.96], [8.86, 2.862, 11.441], [7.77, 8.082, 7.855], [5.223, 6.964, 10.682], [9.178, 6.959, 9.757], [9.162, 8.438, 5.607], [3.307, 0.58, 7.735], [7.859, 6.799, 8.832], [8.132, -0.03, 10.346], [10.099, 3.989, 11.51], [0.934, 4.253, 5.829], [2.389, 4.221, 11.792], [4.21, 3.451, 8.621], [7.251, 1.173, 9.564], [5.603, 0.027, 15.324], [0.982, 9.425, 8.927], [7.146, 9.985, 15.133], [0.987, 2.714, 5.207], [4.467, 3.49, 10.212], [1.383, 4.032, 7.358], [1.86, 5.415, 5.196], [4.829, 0.07, 7.483], [1.206, 2.986, 9.792], [7.988, 2.558, 10.109], [2.594, 0.757, 6.28], [7.766, 3.491, 6.275], [4.659, 5.72, 11.571], [0.278, 0.039, 5.4], [2.464, 6.873, 5.666], [7.5, 6.944, 19.23], [0.528, 1.597, 7.589], [0.117, 6.932, 10.498], [1.073, 1.298, 6.059], [7.402, 9.721, 13.526], [9.329, 6.621, 14.987], [10.225, 1.266, 19.525], [2.531, 8.369, 23.281], [1.06, 8.372, 21.888], [2.143, 6.828, 17.366], [9.031, 8.38, 21.681], [2.533, 1.367, 23.281], [9.298, 8.246, 19.231], [10.361, 9.877, 20.069], [4.42, 4.685, 18.682], [1.385, 10.12, 23.702], [8.198, 4.212, 18.985], [2.532, 4.865, 23.279], [10.448, 3.118, 22.166], [3.037, 4.492, 16.246], [7.785, 4.871, 23.265], [3.83, 6.618, 23.651], [5.195, 6.62, 22.176], [6.67, 1.25, 19.58], [3.828, 10.118, 23.656], [10.036, 3.598, 17.178], [9.545, 6.401, 17.601], [10.21, 8.938, 17.5], [9.032, 1.37, 21.683], [8.356, 0.37, 15.75], [1.063, 4.868, 21.882], [5.192, 10.119, 22.178], [6.344, 5.024, 19.448], [0.814, 1.238, 17.908], [5.384, -0.205, 20.058], [6.512, 4.687, 17.326], [3.777, 8.373, 21.695], [8.512, 1.536, 18.648], [10.536, 6.658, 19.996], [5.97, 3.085, 20.132], [6.213, 2.025, 17.776], [6.307, 8.37, 21.882], [5.196, 3.118, 22.175], [10.101, 4.892, 19.021], [10.465, 3.13, 20.102], [6.309, 1.368, 21.889], [6.895, 8.467, 15.798], [10.45, 6.62, 22.164], [6.053, 8.425, 19.538], [9.082, 6.623, 23.634], [6.639, 10.117, 23.7], [7.784, 8.371, 23.267], [9.035, 4.871, 21.68], [6.457, 3.894, 13.934], [1.385, 3.12, 23.702], [9.08, 10.122, 23.644], [3.781, 1.366, 21.695], [1.57, 4.449, 18.606], [0.257, 7.37, 16.283], [4.896, 8.486, 17.967], [7.786, 1.368, 23.271], [10.447, 10.122, 22.168], [3.829, 3.115, 23.651], [8.005, 3.103, 17.26], [1.586, 2.942, 17.114], [6.309, 4.871, 21.881], [6.64, 3.123, 23.696], [1.387, 6.617, 23.697], [5.106, 6.628, 20.096], [9.08, 3.121, 23.636], [4.638, 8.788, 16.1], [3.781, 4.865, 21.695], [4.756, 3.394, 17.117], [1.063, 1.37, 21.886], [6.641, 6.621, 23.695], [7.708, 9.563, 19.244], [2.257, 8.6, 12.976], [1.286, 2.041, 15.303], [3.642, 1.236, 14.823], [7.993, 3.748, 15.373], [0.116, 0.052, 9.69], [3.37, 2.016, 17.161], [6.572, 5.766, 14.215], [10.668, 8.876, 14.807], [3.002, 9.749, 15.608], [9.713, 1.522, 11.762], [10.321, 4.263, 14.21], [9.121, 8.155, 13.373], [5.717, 10.293, 12.011], [5.274, 2.907, 15.267], [4.133, 6.916, 15.552], [2.899, 5.881, 19.524], [7.48, 6.304, 16.074], [3.866, 0.158, 12.973], [10.523, 0.166, 16.055]]}, "notes_on_the_results": {"known_limit": "Where our DFT code holds a lanthanide's 4f shell in the core, it uses pslibrary's PAW files with an added f projector. That projector was set by agreement with VASP, so a repeat in VASP isn't wholly independent. "}, "run_times": ["melt and quench of 2 cells with the learned potential PET-MAD, 64 runs (163 atoms): 2,041 to 4,757 s each on 4 vCPUs (AMD EPYC, Intel Xeon).", "r²SCAN relaxation in our DFT code, 128 runs (163 atoms): 119 to 1,450 s each on 16 vCPUs (AMD EPYC, Intel Xeon).", "HSE06 single point in our DFT code, 4 runs (163 atoms): 458 to 1,595 s each on 16 vCPUs (AMD EPYC, Intel Xeon)."]}